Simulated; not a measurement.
{"formula": "CaGa2As2", "space_group": "R-3m", "property": "point defect", "of": {"defect": "Ga vacancy"}, "method": {"name": "r²SCAN supercell at one k-point, searched from several starting structures in PBEsol, corrected for its size, and set against HSE06's band edges", "program": "VASP 6.6.1, with our DFT code for the band edges and the permittivity, and pydefect 0.10.1 for the correction", "known_error": "This sort of defect wasn't checked systematically, but donors' levels deeper than 0.1 eV were 0.4 eV from measured ones on average, and anion vacancies' 0.6 eV; formation energies were 0.5 eV off for Schottky and Frenkel pairs, nearly all in halides, and a like calculation of neutral oxygen vacancies was 0.8 eV off."}, "notes": ["Charges from +3 to −3 were calculated, in a supercell of 50 atoms whose images lie 10.3 Å apart. There, at one mean-value k-point, away from Γ, VASP relaxed 18 defect structures with PBEsol, and then, with r²SCAN, the best at each charge that the defect held. A relaxation stops, often at its first step in the second functional, once it is predicted to gain under 4 meV more in the first or 8 meV in the second, and that gain is counted. One that runs out of steps may have up to 50 meV left. The size correction (after Kumagai and Oba) uses a static permittivity of 16.5 to 19.5 by axis, from our DFT code's perturbation theory with r²SCAN. That functional gives this crystal a direct gap of only 0.23 eV, so the permittivity is a rough one, from a coarse k-mesh that avoids the points of high symmetry.", "Two or more of the vacancy's holes can bond the anions around it in many ways, and the search began from few of those. In our tests on cations' vacancies a wider one lowered some states by over 1 eV, and changed the stable charges of 25 of 38, mostly by adding a positive one low in the gap. So at the charges that hold that many holes the energy may be too high, and a stable charge or a level may be missing or wrong."], "caution": "Some of these results are doubtful; see the notes after them.", "structure": {"cell": {"a": 3.987, "c": 24.966}, "sites": [["Ca", "3a", 0, 0, 0], ["Ga", "6c", 0, 0, 0.4513], ["As", "6c", 0, 0, 0.2564]], "relaxed_in": "r²SCAN", "starting_structure": "a calculated one from the Materials Project"}, "values": {"host_band_gap_eV": 0.4, "stable_charges": [0, -1, -2, -3], "further_charges_may_be_stable": true, "transition_levels": [{"charges": "0/-1", "above_valence_band_eV": 0.01, "below_conduction_band_eV": 0.39, "kind": "shallow acceptor"}, {"charges": "-1/-2", "above_valence_band_eV": 0.02, "below_conduction_band_eV": 0.37, "kind": "shallow acceptor"}, {"charges": "-2/-3", "above_valence_band_eV": 0.05, "below_conduction_band_eV": 0.34, "kind": "shallow acceptor"}], "formation_energy_with_fermi_level_at_valence_band_top_eV": {"0": 1.11, "-1": 1.11, "-2": 1.14, "-3": 1.19}, "formation_energy_with_fermi_level_in_mid_gap_eV": 0.59, "growth_for_these_energies": {"favours_the_defect": "most", "chemical_potentials_from_elements_at_0_K_eV": {"Ga": -0.23}, "in_equilibrium_with": ["solid GaAs from the Materials Project", "solid Ca₃Ga₂As₄ (structure by analogy)"]}, "opposite_growth": {"chemical_potentials_from_elements_at_0_K_eV": {"Ga": -0.01}, "in_equilibrium_with": ["solid GaAs from the Materials Project", "solid CaGa₄ from the Materials Project"], "adds_to_formation_energy_eV": 0.22}}, "ground_state": {"method": "r²SCAN", "program": "our DFT code", "energy_above_hull_meV_per_atom": 0, "magnetic_order": "none"}, "notes_on_the_results": {"notes": ["Aligned by the mean electrostatic potential, HSE06's valence-band top lies 0.09 eV below r²SCAN's, and its conduction-band bottom 0.14 eV above r²SCAN's, whose gap is 0.17 eV with the supercell's settings. Unless it is said below, a deep level stays put while those edges move, so its depth changes by that edge's shift.", "The level (0/−1) is shallow: no deeper state of its hole was found by a search that began in PBEsol, and a hydrogen-like model with a calculated band mass of 0.13 free-electron masses binds it by under 0.01 eV. The level (−1/−2) is shallow: no deeper state of its hole was found by a search that began in PBEsol, and a hydrogen-like model with a calculated band mass of 0.13 free-electron masses binds it by roughly 0.024 eV. The level (−2/−3) is shallow: no deeper state of its hole was found by a search that began in PBEsol, and a hydrogen-like model with a calculated band mass of 0.13 free-electron masses binds it by roughly 0.053 eV.", "At a charge of −3, its nearest Ga (at first 2.43 Å away) moves about 0.9 Å inwards, and its 3 nearest As (at first 2.52 Å away) move by under 0.05 Å on average.", "At a charge of −1 it or the atoms near it can rearrange, but the best such structure that was found misses being stable by 0.52 eV where it comes nearest: its nearest Ga (at first 2.43 Å away) moves about 0.05 Å inwards, and its 3 nearest As (at first 2.52 Å away) move about 0.05 Å inwards.", "With so narrow a gap in r²SCAN the bands are far from parabolic, so the band mass is rough, and so is a shallow level's depth.", "Another form of this crystal is 2 meV per atom lower, so this one may be unstable to a distortion that this supercell can't hold.", "The remaining notes are on the crystal's structure and ground state.", "In r²SCAN, a gap as narrow as this crystal's is often half the real one, or less."]}, "run_times": {"this_property": ["Our DFT code, r²SCAN single point (5 atoms, 100 k-points): 5 s on 4 vCPUs (Intel Xeon 6975P-C).", "Our DFT code, HSE06 single point with band energies, 2 runs (5 atoms, 196 k-points, bands at 3 k-points): 32 to 47 s each on 16 vCPUs (AMD EPYC).", "Our DFT code, r²SCAN single point with band energies (5 atoms, 200 k-points, bands at 4 k-points): 8 s on 4 vCPUs (AMD EPYC 9R45).", "Our DFT code, r²SCAN DFPT permittivity and Born charges with their ground state (5 atoms, 100 k-points): 3.2 min on 4 vCPUs (Intel Xeon 6975P-C).", "Our DFT code, r²SCAN DFPT Γ-point phonons with their ground state (5 atoms, 100 k-points): 12 min on 4 vCPUs (AMD EPYC 7R32).", "pydefect, finite-size charge corrections, 19 runs: 2 to 3 s each on 4 vCPUs, summing to 42 s.", "Its runs, timed or not, include those on the perfect crystal, and any on an element, but not those behind its hull of competing phases."]}}